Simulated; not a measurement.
{"formula": "CaAu6In", "space_group": "Amm2", "property": "Mössbauer parameters", "of": {"nucleus": "197Au"}, "method": {"name": "r²SCAN", "program": "dft", "known_error": "Those of linear gold(I) were 11 to 38% too small, and those of square-planar gold(III) up to 1.9 mm/s off, most of all where the measured one is near zero."}, "notes": ["Spin–orbit coupling is left out, which can move the gradients at and beside Au and In. In our tests it moved some heavy elements' by next to nothing, and Bi's in Bi₂Se₃ by over half."], "caution": "Some of these results are doubtful; see the notes after them.", "structure": {"cell": {"a": 4.729, "b": 6.715, "c": 9.722}, "sites": [["Ca", "2a", 0, 0, 0], ["Au", "2a", 0, 0, 0.4476], ["Au", "2b", 0.5, 0, 0.8126], ["Au", "4d", 0, 0.2136, 0.7257], ["Au", "4e", 0.5, 0.2169, 0.5478], ["In", "2b", 0.5, 0, 0.2735]], "relaxed_in": "r²SCAN", "starting_structure": "a calculated one from the Alexandria database"}, "values": {"sites": {"Au1": {"isomer_shift_mm_per_s": null, "quadrupole_splitting_mm_per_s": 0.62, "Vzz_1e21_V_per_m2": 5.6, "asymmetry": 0.5, "Vzz_axis": "along b"}, "Au2": {"isomer_shift_mm_per_s": null, "quadrupole_splitting_mm_per_s": 0.28, "Vzz_1e21_V_per_m2": 2.63, "asymmetry": 0.01, "Vzz_axis": "along b"}, "Au3": {"isomer_shift_mm_per_s": null, "quadrupole_splitting_mm_per_s": 1.77, "Vzz_1e21_V_per_m2": 16.5, "asymmetry": 0.28, "Vzz_axis": "towards a neighbouring Ca"}, "Au4": {"isomer_shift_mm_per_s": null, "quadrupole_splitting_mm_per_s": 0.23, "Vzz_1e21_V_per_m2": 1.99, "asymmetry": 0.76, "Vzz_axis": "at 68° to its shortest bond (to In)"}}}, "ground_state": {"method": "r²SCAN", "program": "dft", "energy_above_hull_meV_per_atom": 70, "magnetic_order": "none"}, "notes_on_the_results": {"notes": ["The parameters are for atoms at rest. Velocities are for the γ ray of 77.3 keV. The splitting has the sign of eQVzz, for the ground level's tabulated quadrupole moment Q of +547 mb (Stone, IAEA, INDC(NDS)-0833, 2021). A site's number counts its element's sites in the structure's order.", "At Au1 the isomer shift comes out as +0.80 mm/s.", "At Au2 the isomer shift comes out as +1.86 mm/s.", "At Au2, a coarser mesh of k-points changes the quadrupole splitting by 0.03 mm/s.", "At Au3 the isomer shift comes out as +1.97 mm/s.", "At Au4 the isomer shift comes out as +1.68 mm/s.", "At Au4, a coarser mesh of k-points changes the quadrupole splitting by 0.03 mm/s.", "By Löwdin's projections in the DFT code, Au1's d orbitals hold 9.73 electrons, and dxy + dx²−y² − (dxz + dyz)/2 − dz² is −0.02, with z along the axis of Vzz; Au2's d orbitals hold 9.73 electrons, and dxy + dx²−y² − (dxz + dyz)/2 − dz² is −0.02, with z along the axis of Vzz; Au3's d orbitals hold 9.73 electrons, and dxy + dx²−y² − (dxz + dyz)/2 − dz² is +0.03, with z along the axis of Vzz. These counts move charge from anions to cations, so they compare only between sites with like neighbours, and to about 0.03 electron. A positive imbalance makes Vzz more positive, but uneven p orbitals, which aren't counted, often outweigh it.", "The isomer shift is against a source in Pt, from the density at the nucleus by a straight line that is fitted to the measured shifts of 12 sites. It misses those by nearly a fifth of their range, so the shift isn't given as a value."]}, "run_times": {"this_property": ["r²SCAN single point with electric field gradients (8 atoms, 2,592 k-points): 4.3 min on 4 vCPUs (Intel Xeon).", "r²SCAN single point with electric field gradients on a coarser k-mesh as a check (8 atoms, 1,344 k-points): 2.3 min on 4 vCPUs (Intel Xeon).", "r²SCAN single point (8 atoms, 648 k-points): 1.8 min on 4 vCPUs (Intel Xeon).", "Together these used 34 vCPU-minutes."]}}